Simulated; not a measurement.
{"material": "amorphous As₃₃Ge₃₂Te₃₅", "family": "selector and phase-change alloys", "design": {"base": "Te", "second": "As", "second_percent": 33, "third": "Ge", "third_percent": 32, "fourth": null, "fourth_percent": 0}, "nominal_atomic_percent": {"As": 33.0, "Ge": 32.0, "Te": 35.0}, "method": "One cell of this glass, which learned potentials quenched from the melt and DFT then relaxed. One cell's values scatter about the glass's. The melts were cooled under a load, which was chosen to bring six trial glasses near their measured densities. So fast a quench leaves more disorder than a real glass has, and the composition may really crystallise or unmix. VASP then calculated the cells in r²SCAN+rVV10 at one k-point, without spin. A cell counts as relaxed if no force is over 0.15 eV/Å. A learned potential proposes how the ions follow a strain or a field, and directions in which it slides are pinned. That can leave one cell's modulus a fifth too high. The moduli are Voigt's averages, an upper bound. Neighbours are counted within 0.4 Å of the sum of their covalent radii but not across four-membered rings, and their means are over the atoms. The mean bond length averages each kind of bond's median. The formation energy is from the elements' crystals and molecules, whose runs had their own cutoff and k-meshes, with no correction. The electrons' responses are plain r²SCAN's. The spectrum is of independent electrons on a finer mesh, with the empty bands raised by HSE06's shift. Tauc's line is fitted where α is 100,000 to 400,000 per cm. The index is at 1550 nm, from that spectrum alone. The index leaves out the defects' absorption, below the Tauc gap or under 0.25 eV in r²SCAN. A nearly gapless cell's index can be a fifth from the others'.", "check_against_measurements": {"summary": "Against measurements on chalcogenide films and glasses, this method's mean error, and its root-mean-square error in a change, were: density 3% low and 4% (32 cases, and 1 with no value); Young's modulus 14% low and 20% (32 cases); index 7% high and 11% (18 cases); dielectric constant κ 4% high and 24% (8 cases, and 2 with no value); Tauc gap 22% low and 29% (27 cases). Over amorphous materials of all sorts, they were 1% high and 2% for 50 bond lengths, and 1% high and 13% for 53 coordination numbers. Between like materials the Tauc gap did no better than predicting no change. There were too few cases to judge dielectric constant κ. No formation energy or thermal conductivity was compared.", "properties": {"density": {"bar": "met", "least_change_taken_as_resolved": "10%"}, "Young's modulus": {"bar": "missed, with an error in a change of 20%, against a bar of 13% and 44% for predicting no change", "least_change_taken_as_resolved": "22%"}, "refractive index": {"bar": "missed, with an error in a change of 11%, against a bar of 3.5% and 22% for predicting no change", "least_change_taken_as_resolved": "13%"}, "mean bond length": {"bar": "missed, with an error in a change of 2.7% among films, against a bar of 2% and 22% for predicting no change", "least_change_taken_as_resolved": "4%"}, "mean coordination number": {"bar": "missed, with an error in a change of 13% (15% among films), against a bar of 10% and 69% for predicting no change", "least_change_taken_as_resolved": "17%"}}, "failed": {"Tauc gap, between like materials": "an error in a change of 29%, against a bar of 9% and 24% for predicting no change"}}, "atoms_in_the_cell": {"As": 32, "Ge": 31, "Te": 34}, "density_g_per_cm3": 5.244, "youngs_modulus_gpa": 29.821, "mean_coordination": 2.928, "mean_bond_length_angstrom": 2.575, "formation_energy_ev_per_atom": 0.077, "bulk_modulus_gpa": 21.092, "shear_modulus_gpa": 11.793, "failures": [], "structure_from_the_learned_potential": {"cubic_cell_side_angstrom": 14.061, "positions_angstrom": {"As": [[7.357, 13.767, 12.029], [11.356, 12.332, 9.542], [9.971, 11.068, 5.91], [12.173, 4.081, 2.633], [1.904, 11.004, 0.557], [4.539, 7.602, 10.597], [5.64, 9.8, 10.813], [8.539, 2.037, 6.93], [6.743, 1.311, 13.895], [8.293, 13.022, 8.665], [1.981, 9.777, 12.428], [4.223, 1.052, 10.586], [10.058, 6.832, 8.559], [3.016, 7.543, 12.56], [12.104, 9.284, 12.163], [2.535, 7.425, 2.292], [8.133, 5.315, 11.36], [10.141, 6.337, 0.679], [6.552, 8.252, 13.887], [10.082, 10.549, 8.348], [9.302, 13.389, 6.375], [6.793, 2.102, 5.159], [1.778, 7.577, 4.674], [14.035, 11.03, 7.009], [3.797, 11.242, 11.651], [3.224, 9.839, 2.233], [2.932, 11.818, 9.386], [7.578, 10.38, 5.879], [9.876, 2.644, 13.402], [10.61, 3.015, 4.194], [9.689, 9.256, 11.698], [8.633, 4.46, 7.403]], "Ge": [[8.566, 4.713, 13.719], [6.364, 4.125, 0.954], [6.506, 11.908, 7.485], [13.068, 13.067, 7.984], [11.634, 3.474, 11.89], [6.395, 4.246, 6.345], [4.817, 13.964, 0.267], [1.752, 9.968, 4.188], [13.785, 9.994, 1.049], [5.94, 13.063, 3.731], [6.213, 6.626, 12.065], [10.473, 4.909, 5.756], [4.824, 10.463, 8.584], [13.893, 2.857, 6.162], [9.013, 8.376, 13.914], [5.733, 2.343, 11.918], [2.951, 4.972, 7.747], [9.91, 6.929, 10.97], [11.998, 11.152, 13.831], [13.428, 7.366, 3.745], [11.809, 2.445, 0.852], [0.93, 10.348, 9.171], [0.965, 6.667, 11.088], [6.949, 7.909, 6.098], [13.827, 2.729, 8.739], [13.043, 10.966, 10.653], [3.88, 3.193, 4.091], [8.343, 12.104, 0.961], [14.042, 2.816, 3.602], [8.739, 6.256, 2.676], [6.845, 1.101, 8.56]], "Te": [[8.122, 2.009, 10.762], [5.292, 13.903, 6.171], [0.22, 7.37, 0.942], [7.683, 7.903, 8.648], [1.67, 4.154, 10.179], [11.292, 2.648, 9.468], [11.725, 0.028, 1.867], [5.31, 4.099, 8.701], [13.762, 12.672, 12.46], [2.486, 2.607, 6.417], [9.988, 7.295, 4.704], [1.361, 7.834, 8.715], [1.916, 4.145, 2.523], [0.239, 0.327, 2.793], [2.157, 11.917, 5.873], [4.738, 5.646, 4.92], [6.168, 6.798, 2.004], [8.289, 13.878, 2.895], [8.306, 3.667, 3.153], [11.762, 0.432, 6.268], [4.666, 4.612, 12.884], [13.255, 10.265, 3.596], [6.045, 10.494, 3.747], [2.869, 0.534, 12.734], [9.731, 12.965, 12.994], [13.735, 2.641, 13.173], [9.572, 9.96, 1.851], [3.78, 13.987, 2.624], [12.165, 6.033, 11.96], [4.432, 8.555, 6.919], [11.871, 8.641, 8.056], [5.942, 11.586, 14.048], [12.983, 5.395, 6.429], [0.829, 0.379, 9.231]]}}, "structure_relaxed_by_dft": {"cubic_cell_side_angstrom": 14.172, "positions_angstrom": {"As": [[7.312, 13.847, 12.17], [11.445, 12.366, 9.591], [9.993, 11.187, 5.921], [12.238, 4.078, 2.662], [1.847, 11.126, 0.536], [4.609, 7.744, 10.728], [5.706, 9.948, 10.934], [8.662, 2.106, 6.926], [6.677, 1.298, 13.991], [8.428, 13.247, 8.67], [2.013, 9.861, 12.543], [4.186, 0.898, 10.73], [10.133, 6.867, 8.619], [3.221, 7.731, 12.787], [12.226, 9.31, 12.277], [2.535, 7.485, 2.125], [8.19, 5.268, 11.406], [10.239, 6.306, 0.648], [6.712, 8.293, 13.955], [10.122, 10.626, 8.361], [9.394, 13.549, 6.343], [6.875, 2.154, 5.229], [1.944, 7.51, 4.564], [0.025, 10.994, 7.072], [3.82, 11.349, 11.764], [3.184, 9.897, 2.175], [2.952, 11.927, 9.506], [7.576, 10.57, 5.938], [9.948, 2.583, 13.476], [10.733, 3.076, 4.31], [9.812, 9.285, 11.775], [8.755, 4.52, 7.48]], "Ge": [[8.652, 4.687, 13.778], [6.428, 4.21, 0.925], [6.569, 12.105, 7.587], [13.167, 13.022, 7.99], [11.712, 3.44, 11.957], [6.486, 4.336, 6.444], [4.746, 14.06, 0.323], [1.786, 9.948, 4.182], [13.831, 10.05, 1.062], [5.951, 13.238, 3.832], [6.339, 6.675, 12.115], [10.588, 5.053, 5.803], [4.884, 10.615, 8.694], [14.111, 3.253, 6.257], [9.178, 8.401, 14.016], [5.645, 2.342, 12.002], [3.04, 5.138, 7.853], [9.986, 6.917, 11.049], [12.029, 11.235, 13.917], [13.7, 7.172, 3.722], [11.869, 2.43, 0.866], [0.97, 10.419, 9.289], [1.07, 6.783, 11.461], [6.981, 8.09, 6.134], [13.887, 2.65, 8.725], [13.148, 10.992, 10.73], [3.93, 3.367, 4.144], [8.348, 12.102, 0.951], [14.082, 2.818, 3.73], [8.844, 6.251, 2.658], [6.953, 1.204, 8.55]], "Te": [[8.095, 1.971, 10.899], [5.301, 14.118, 6.302], [0.176, 7.433, 0.797], [7.729, 7.883, 8.685], [1.505, 4.161, 10.114], [11.377, 2.54, 9.515], [11.87, 14.159, 1.894], [5.352, 4.109, 8.804], [13.713, 12.822, 12.5], [2.553, 2.803, 6.464], [10.117, 7.372, 4.625], [1.363, 7.877, 9.005], [1.808, 4.281, 2.732], [0.234, 0.32, 2.888], [2.152, 11.922, 5.861], [4.908, 5.811, 4.985], [6.279, 6.865, 1.964], [8.356, 13.92, 2.895], [8.454, 3.647, 3.156], [11.891, 0.229, 6.206], [4.71, 4.723, 13.044], [13.346, 10.096, 3.664], [6.003, 10.648, 3.841], [2.82, 0.536, 12.846], [9.731, 12.958, 13.066], [13.841, 2.726, 13.341], [9.635, 9.983, 1.896], [3.777, 0.019, 2.732], [12.227, 5.976, 12.011], [4.5, 8.634, 7.087], [11.919, 8.75, 8.112], [5.891, 11.673, 0.009], [13.119, 5.733, 6.531], [0.886, 0.333, 9.061]]}}, "run_times": ["melt and quench on a learned NEP in LAMMPS, and an anneal on PET-MAD-S 1.6, 6 runs (97 to 103 atoms): 921 to 1,057 s each on 4 vCPUs (AMD EPYC, Intel Xeon).", "r²SCAN+rVV10 relaxation in VASP, 6 runs (97 to 103 atoms): 532 to 2,332 s each on 16 vCPUs (AMD EPYC).", "r²SCAN response to a field in VASP, with no result, 3 runs: 132 to 6,334 s each on 16 vCPUs (AMD EPYC).", "r²SCAN+rVV10 elastic constants in VASP, 6 runs (97 to 103 atoms): 963 to 1,426 s each on 16 vCPUs (AMD EPYC, Intel Xeon).", "HSE06 levels in VASP, 4 runs (97 to 103 atoms): 159 to 206 s each on 16 vCPUs (AMD EPYC, Intel Xeon).", "r²SCAN optical spectrum in VASP, 4 runs (97 to 103 atoms): 483 to 987 s each on 16 vCPUs (AMD EPYC).", "r²SCAN response to a field in VASP (97 atoms): 2,570 s on 16 vCPUs (AMD EPYC).", "r²SCAN+rVV10 force constants in VASP (97 atoms): 1,935 s on 16 vCPUs (AMD EPYC)."]}